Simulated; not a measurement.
{"formula": "BaCe(CO3)2F", "space_group": "R-3m", "property": "effective masses", "method": {"name": "r²SCAN+U without spin–orbit coupling or phonons, as the bare bands' conductivity masses, averaged over each edge's carriers at 300 K", "program": "The DFT code and BoltzTraP2 26.3.1"}, "notes": ["A carrier's mass is the harmonic mean over directions.", "The distance to the next band is the least at one k-point, among the states within 0.1 eV of the edge.", "A density-of-states mass is that of one band with both spins which would hold as many carriers.", "The moments are held in their order, which a real crystal may have lost at 300 K. Another order, even of nearly the same energy, can halve or double a heavy mass.", "Values are capped at 50 mₑ. A heavier mass is only rough, and the interpolation's noise can make it far too light.", "These masses can depend strongly on the U, and with the same U two codes differed by a quarter in one of our tests. Real carriers in such a crystal may hop as small polarons, which are left out.", "Coordinates of k are in the reciprocal axes of the conventional cell.", "The remaining notes are on the crystal's structure and ground state.", "In our tests on UO₂, CeO₂ and CeF₃, the gap in r²SCAN+U was about 1 to 3 eV too narrow (against the measured gaps in Chen and Kaltsoyannis, J. Phys. Chem. C 126, 11426, 2022; Lukens et al., Chemical Science, 2023; and Itoh et al., Journal of Luminescence, 2009).", "r²SCAN+U can choose the wrong magnetic order, or give one to a crystal that really has none."], "caution": "Some of these results are doubtful; see the notes after them.", "values": {"electron_mass_mₑ": "over 50", "electron_masses_by_direction_mₑ": {"in the ab plane": 36, "along c": "over 50"}, "electron_density_of_states_mass_mₑ": 16, "effective_density_of_conduction_states_at_300_K_per_cm3": 1.6e+21, "conduction_bottom_at": "zone-boundary point k = (0, 0, 1.5)", "distance_to_the_next_conduction_band_of_its_spin_eV": 0.0, "distance_to_the_conduction_bottom_of_the_other_spin_eV": 0.89, "hole_mass_mₑ": "over 50", "hole_masses_by_direction_mₑ": {"in the ab plane": "over 50", "along c": "over 50"}, "hole_density_of_states_mass_mₑ": 30, "effective_density_of_valence_states_at_300_K_per_cm3": 4.2e+21, "valence_top_at": "Γ", "distance_to_the_next_valence_band_of_its_spin_eV": 0.0, "distance_to_the_valence_top_of_the_other_spin_eV": 1.83}, "structure": {"cell": {"a": 5.078, "c": 38.152}, "sites": [["Ba", "3a", 0, 0, 0], ["Ba", "3b", 0, 0, 0.5], ["Ce", "6c", 0, 0, 0.2449], ["C", "6c", 0, 0, 0.1075], ["C", "6c", 0, 0, 0.3734], ["O", "18h", 0.1459, 0.8541, 0.3727], ["O", "18h", 0.1457, 0.8543, 0.1066], ["F", "6c", 0, 0, 0.1837]], "relaxed_in": "r²SCAN+U (U = 1 eV on Ce)", "starting_structure": "a measured one from the Crystallography Open Database"}, "ground_state": {"method": "r²SCAN+U", "program": "dft", "energy_above_hull_meV_per_atom": 2, "magnetic_order": "ferromagnetic", "kind_of_order_is_decided_in_this_method": false}, "notes_on_the_results": {"notes": ["Electrons, whose edge lies at the zone-boundary point k = (0, 0, 1.5): 35.6 mₑ in the ab plane and 590 along c, with a harmonic mean of 52. Their density-of-states mass, that of one band with both spins which would hold as many carriers as all their valleys do, is 15.8 mₑ. At the edge's own wavevector, the next band of its spin lies 0.01 eV higher. Among the states within 0.1 eV of the edge, that vertical distance falls to zero. The other spin's edge lies about 0.89 eV higher.", "The valence band comes within 0.02 eV of its top at the zone-boundary point k = (0, 0, 1.5) too.", "Holes, whose edge lies at Γ: 1800 mₑ in the ab plane and 1900 along c, with a harmonic mean of 1800. Their band comes within 0.02 eV of that edge at the zone-boundary point k = (0, 0, 1.5), where the gap counts as direct. Their density-of-states mass, that of one band with both spins which would hold as many carriers as all their valleys do, is 30.4 mₑ. At the edge's own wavevector, the next band of its spin lies 0.02 eV lower. Among the states within 0.1 eV of the edge, that vertical distance falls to zero. The other spin's edge lies about 1.83 eV lower.", "HSE06 puts the conduction bottom at Γ, so the electrons' masses may differ from these.", "HSE06 puts the valence top at zone-boundary point k = (0, 0.5, 1), so the holes' masses may differ from these.", "The gap of these bands, 1.95 eV, is well under HSE06's, 4.57, so their edges may be other states than the real ones, or have other shapes.", "The conduction band may be cerium's 4f, which r²SCAN misplaces.", "The remaining notes are on the crystal's structure and ground state.", "The magnetic order is undecided, since the lowest states are too close to rank with confidence."], "on_the_method": {"known_error": "We have no test on magnets or on bands as narrow as its electrons' and holes', whose masses depend strongly on the functional and the U, and whose real carriers often hop as small polarons."}}, "run_times": {"this_property": ["r²SCAN+U single point with band energies, 4 runs (22 atoms, 169 k-points, spin-polarised): from 27 s (bands at 24 k-points) to 76 s (bands at 320 k-points) on 16 vCPUs (AMD EPYC), summing to 3.4 min.", "BoltzTraP2, band interpolation and Boltzmann transport (22 atoms, 8 bands, 32 irreducible k-points): 5 s on 4 vCPUs (AMD EPYC).", "Together these used 54 vCPU-minutes."]}}